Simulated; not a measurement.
{"property": "core-level binding energies and their shifts (XPS)", "surface": "Si(100)-(2×1), with one H on each dimer atom", "species": "What this step leaves on the surface.", "step": "Ligand exchange on a hydrogen-ended face, on Si(100)-(2×1), with one H on each dimer atom: AlMe₂(OiPr) monomer binds at Si–H and loses Me as CH₄", "equation": "Si–H* + AlMe₂(OiPr) → Si–AlMe(OiPr)* + CH₄", "notation": "A star marks what is bound to the surface. Me is methyl and OiPr is isopropoxo. AlMe₂(OiPr) arrives as a monomer. Such compounds can form dimers or chains, and the energies leave out what it takes to part those.", "molecules": ["AlMe₂(OiPr), isopropoxodimethylaluminium (DMAI)", "CH₄, methane"], "structure_from": "r²SCAN+rVV10 in our DFT code relaxed it, after a search with a learned potential. In that functional the step's energy is -0.79 eV, where a negative one is downhill. That doesn't show that the step occurs, and the product may have lower forms.", "series": ["Core levels after a step on several surfaces: AlMe₂(OiPr) monomer binds at X–H and loses Me as CH₄, changing the surface", "Core levels after a step on Si(100)-(2×1), with one H on each dimer atom: a precursor of Al binds at Si–H and loses Me as CH₄, changing the rest of the precursor"], "slab": "The slab was cut from the bulk crystal, with 7 atomic layers and an H-capped back. The lowest 2 layers and their H are held. Here its cell has 56 Si, 33 H, Al, 4 C and O in all, on 1.18 nm², which makes 0.85 of the added species per nm². This is the flat monohydride, whereas a wafer that was last cleaned in HF is rougher and richer in H.", "definition": "A binding energy is the energy that takes one electron out of that atom's core shell, with the other electrons relaxed and the nuclei held, as in the main line of an X-ray photoelectron spectrum (XPS). It counts from the clean face's vacuum level, with the substrate's own lines held where they are on the clean face, as spectra are aligned in practice. A measured spectrum counts from the sample's Fermi level, and so lies several eV lower, so it's the distances between the lines here, the substrate's included, that compare with one. A shift is this line less the other, so that a positive one is a higher binding energy. Its initial-state part is the change in the depth of the shell's Kohn–Sham level without a hole, and its final-state part is the rest, which is negative where the hole is better screened. Satellites, multiplets and vibrations are left out.", "method": "Plane-wave PAW DFT in VASP 6.6.1, in r²SCAN, HSE06 and PBEsol, all on that one structure, with a cutoff of 450 eV, real-space projectors, Gaussian smearing of 0.05 eV, a shifted 2×2 mesh, and the Coulomb kernel cut off across the vacuum. The PAW files are Si_GW, H, Al_GW, C and O. Each energy is the difference of two self-consistent total energies, with and without the hole (ΔSCF). The hole is spherical and has no spin, and the rest of the core is frozen. The runs have no spin. The electron leaves the slab. Our own classical correction turns the thin slab, with a hole in every cell, into a thick solid with one hole. It treats the hole as a charge in a layered dielectric (after Komsa and Pasquarello, Phys. Rev. Lett. 110, 095505, 2013), whose permittivity is the slab's own answer to a field in r²SCAN. With a hole the bands' fillings are held, with few or no empty bands, so VASP's warnings of too few bands and of their order are expected. The energy is minimised until a step gains under 3 meV, or for at most 16 steps (twice, if those still gain over 30), in PBEsol from the ground state's orbitals, and then in each other functional from the last one's. That aims at the state which grows out of the ground state, though where the hole pulls an empty level down, electrons can drift into it. HSE06 took one point of that mesh, plus r²SCAN's change from there to the whole mesh. Charges are Bader's, from critic2, and count the hole's own. They're only a rough guide to a shift, since a hole makes its atom's basin swell, and the border between two atoms of one element moves easily. So a species' gain of Bader electrons overstates what the hole draws from the slab, most of all where its atom is bonded to the surface. A bond here is a distance within about 0.4 Å of the sum of two covalent radii. For H that is 0.3 Å, so a line's fragment may be named without an H that bridges to the surface.", "scale": "The calculation gives only differences, so each functional is made to match one measured line of each element, which no shift depends on: Al 2p3/2 at 72.7 eV from the Fermi level in aluminium (as given by Preobrajenski et al., 2021), with HSE06 made to match r²SCAN on AlCl3 gas instead; O 1s at 539.9 eV in H2O gas (as given by Ozaki et al., 2016); C 1s at 290.84 eV in CH4 gas (as given by Wang and Chong, 2025); Si 2p3/2 at 107.1 eV in SiH4 gas (our estimate from the 107.3 eV that Ozaki et al., 2016 give for Si 2p, which we take for the doublet's centre). ", "known_errors": "Our lab check was on bare and ended faces of Si, Ge, diamond and SiC, small organic molecules on Si and Ge, and bare III–V faces. r²SCAN missed 31 measured shifts between two lines of one element in one sample by 0.12 eV on average, or 25% of their mean size (HSE06 by 0.12 eV and PBEsol by 0.14 eV), and by 0.6 at most, and had the right sign in 24 of the 25 of 0.2 eV or more. It missed 6 distances between lines of unlike elements by 0.17 eV on average, or 0.06% (HSE06 by 0.16 eV and PBEsol by 0.24 eV), and by 0.3 at most. In a change of those from one species or surface to another it missed by 0.23 eV, or 25% of the changes' mean size. That met our own marks. It had no case like this one, with such a species on this sort of substrate, so these values' errors may be larger. The scale of Al is set in a metallic crystal, and carries over to other materials less well. On such scales r²SCAN's binding energies of gases were off from measurements by -0.1 to +0.1 eV for Sn, -1.2 to -0.3 eV for Ti, -1.1 to -0.3 eV for Cr, +0.3 to +0.4 eV for Fe and +0.2 to +0.9 eV for Co (at most 0.3%), and no other element was tested. A distance between such a line and another element's has that error too, and shifts between like compounds should be surer. On the molecules by which we chose the PAW files, r²SCAN's shifts differed on average from those of all-electron PySCF, whose whole core relaxes, by 0.15 eV for Al (6%; 6 molecules; 0.09 eV in the final-state part alone), 0.03 eV for O (2%; 8 molecules; 0.05 eV in the final-state part alone), 0.05 eV for C (1%; 10 molecules; 0.03 eV in the final-state part alone) and 0.18 eV for Si (7%; 6 molecules; 0.11 eV in the final-state part alone). In tests on a few insulators and semiconductors, a line moved by 0.03 eV on average and 0.16 at most with the holes twice as far apart, at the same coverage (21 holes, in PBEsol); by 0.03 eV on average and 0.10 at most with a thicker slab (9 holes, in PBEsol); by 0.01 eV on average and 0.08 at most with a finer k-mesh (15 holes, in PBEsol); by 0.03 eV on average and 0.13 at most with a cutoff of 600 eV and exact projectors (9 holes, in r²SCAN). No shift of a surface species from a free molecule was checked against measurements, and such a one also has the error of the face's vacuum level. The lines are for this coverage, and include the field of the species in the other cells. In three PBEsol tests outside metals, a quarter of the coverage moved a line by 0.14 to 0.37 eV, or 14 to 27% of the species' change to the vacuum level. A line also depends on its structure: bonds 0.02 Å shorter moved one molecule's Hf 4f by 0.22 eV.", "substrate": {"about": "Its own lines are of a hole on one atom near the clean slab's middle, which is only 4 Å under its outermost atoms, moved by their initial-state shifts to the mean of that element's atoms there.", "binding_energy_eV": {"Si 2p3/2": {"r²SCAN": 103.85, "HSE06": 103.91, "PBEsol": 103.99}}, "standard_deviation_of_those_atoms'_levels_in_r²SCAN_eV": {"Si": 0.17}, "electronic_permittivity_in_the_slab's_middle_in_r²SCAN": 11.4, "change_of_the_vacuum_level_from_the_clean_face's_in_r²SCAN_eV": -0.05}, "lines": [{"line": "Al 2p3/2", "atom": "Al1", "which_is": "Al in C4H10AlO, bonded to O and C, and to Si of the surface", "atoms_like_it_with_itself": 1, "bond_lengths_ang": {"O": [1.69], "C": [1.94], "surface Si": [2.45]}, "height_over_the_clean_face's_outermost_heavy_atom_ang": 2.3, "binding_energy_eV": {"r²SCAN": 78.16, "HSE06": 78.17, "PBEsol": 78.09}, "shifts": [{"from": "free AlMe2(OiPr)'s Al bonded to O and 2 C", "eV": {"r²SCAN": -1.27, "HSE06": -1.26, "PBEsol": -1.28}, "initial-state_part_in_r²SCAN_eV": 0.82, "final-state_part_in_r²SCAN_eV": -2.09}], "in_r²SCAN": {"bader_charge_without_and_with_the_hole_e": [2.17, 1.54], "species'_gain_of_bader_electrons_with_the_hole": 1.17, "correction_for_the_hole's_images_already_included_eV": 2.86}}, {"line": "O 1s", "atom": "O2", "which_is": "O in C4H10AlO, bonded to C and Al", "atoms_like_it_with_itself": 1, "bond_lengths_ang": {"C": [1.42], "Al": [1.69]}, "height_over_the_clean_face's_outermost_heavy_atom_ang": 3.5, "binding_energy_eV": {"r²SCAN": 535.78, "HSE06": 535.71, "PBEsol": 535.87}, "shifts": [{"from": "free AlMe2(OiPr)'s O bonded to C and Al", "eV": {"r²SCAN": -1.02, "HSE06": -1.04, "PBEsol": -1.05}, "initial-state_part_in_r²SCAN_eV": 0.47, "final-state_part_in_r²SCAN_eV": -1.49}], "in_r²SCAN": {"bader_charge_without_and_with_the_hole_e": [-1.38, -0.78], "species'_gain_of_bader_electrons_with_the_hole": 0.25, "correction_for_the_hole's_images_already_included_eV": 3.12}}, {"line": "C 1s", "atom": "C3", "which_is": "C in C4H10AlO, bonded to 3 H and Al", "atoms_like_it_with_itself": 1, "bond_lengths_ang": {"H": [1.09, 1.09, 1.09], "Al": [1.94]}, "height_over_the_clean_face's_outermost_heavy_atom_ang": 2.8, "binding_energy_eV": {"r²SCAN": 288.37, "HSE06": 288.4, "PBEsol": 288.44}, "shifts": [{"from": "free AlMe2(OiPr)'s C bonded to 3 H and Al", "eV": {"r²SCAN": -1.21, "HSE06": -1.22, "PBEsol": -1.24}, "initial-state_part_in_r²SCAN_eV": 0.38, "final-state_part_in_r²SCAN_eV": -1.59}], "in_r²SCAN": {"bader_charge_without_and_with_the_hole_e": [-0.75, -1.38], "species'_gain_of_bader_electrons_with_the_hole": 0.25, "correction_for_the_hole's_images_already_included_eV": 3.01}}, {"line": "C 1s", "atom": "C4", "which_is": "C in C4H10AlO, bonded to H, O and 2 C", "atoms_like_it_with_itself": 1, "bond_lengths_ang": {"H": [1.1], "O": [1.42], "C": [1.52, 1.52]}, "height_over_the_clean_face's_outermost_heavy_atom_ang": 3.5, "binding_energy_eV": {"r²SCAN": 290.87, "HSE06": 290.89, "PBEsol": 290.87}, "shifts": [{"from": "free AlMe2(OiPr)'s C bonded to H, O and 2 C", "eV": {"r²SCAN": -1.03, "HSE06": -1.05, "PBEsol": -1.07}, "initial-state_part_in_r²SCAN_eV": 0.3, "final-state_part_in_r²SCAN_eV": -1.33}], "in_r²SCAN": {"bader_charge_without_and_with_the_hole_e": [0.55, -0.53], "species'_gain_of_bader_electrons_with_the_hole": 0.14, "correction_for_the_hole's_images_already_included_eV": 3.2}}, {"line": "C 1s", "atom": "C5", "which_is": "C in C4H10AlO, bonded to 3 H and C", "atoms_like_it_with_itself": 2, "bond_lengths_ang": {"H": [1.09, 1.09, 1.09], "C": [1.52]}, "height_over_the_clean_face's_outermost_heavy_atom_ang": 4.2, "binding_energy_eV": {"r²SCAN": 289.3, "HSE06": 289.29, "PBEsol": 289.3}, "shifts": [{"from": "free AlMe2(OiPr)'s C bonded to 3 H and C", "eV": {"r²SCAN": -0.99, "HSE06": -1.01, "PBEsol": -1.02}, "initial-state_part_in_r²SCAN_eV": 0.17, "final-state_part_in_r²SCAN_eV": -1.16}], "in_r²SCAN": {"bader_charge_without_and_with_the_hole_e": [-0.01, -1.11], "species'_gain_of_bader_electrons_with_the_hole": 0.11, "range_of_the_like_atoms'_initial-state_shifts_from_this_one_eV": [0.0, 0.05], "correction_for_the_hole's_images_already_included_eV": 3.33}}, {"line": "Si 2p3/2", "atom": "Si6", "which_is": "surface Si bonded to 3 Si, and to Al of the species", "atoms_like_it_with_itself": 1, "bond_lengths_ang": {"Si": [2.36, 2.37, 2.42], "species Al": [2.45]}, "height_over_the_clean_face's_outermost_heavy_atom_ang": 0.0, "binding_energy_eV": {"r²SCAN": 103.69, "HSE06": 103.77, "PBEsol": 103.85}, "shifts": [{"from": "the substrate's own line", "eV": {"r²SCAN": -0.16, "HSE06": -0.14, "PBEsol": -0.14}, "initial-state_part_in_r²SCAN_eV": -0.25, "final-state_part_in_r²SCAN_eV": 0.09}], "in_r²SCAN": {"bader_charge_without_and_with_the_hole_e": [-0.47, -1.57], "correction_for_the_hole's_images_already_included_eV": 2.52}}], "agreement_of_the_functionals": {"shifts_whose_sign_they_agree_on": 6, "shifts_whose_sign_they_disagree_on": 0, "their_mean_span": "0.03 eV, or 3% of the shifts' mean size"}, "clean_face's_top_atoms'_binding_energies_in_r²SCAN_eV": ["Si bonded to H and 3 Si, 0.0 Å deep: 104.12", "Si bonded to 4 Si, 1.2 Å deep: 103.87"], "structure": {"about": "In Å, with z along the outward normal. The atoms with lines are numbered, and the rest of the species and the slab's nearest atoms follow.", "cell_ang": [[10.872, 0.0, 0.0], [0.0, 10.872, 0.0], [0.0, 0.0, 25.0]], "atoms": ["Al1 0.00 0.00 0.00", "O2 1.19 0.21 1.19", "C3 -1.86 0.13 0.52", "C4 2.60 0.06 1.16", "C5 3.23 1.26 1.84", "Si6 0.75 -0.54 -2.27", "H -2.03 0.94 1.23", "H -2.18 -0.80 1.02", "H -2.53 0.28 -0.33", "C 2.98 -1.24 1.84", "H 2.50 -2.09 1.35", "H 2.68 -1.22 2.89", "H 4.06 -1.39 1.79", "H 2.94 0.03 0.11", "H 2.93 1.29 2.89", "H 4.32 1.20 1.79", "H 2.91 2.19 1.37", "H 3.10 2.56 -0.94", "Si -1.00 -1.48 -3.55", "Si 1.70 1.22 -3.54", "H 2.87 -2.66 -0.95", "Si 2.47 -2.25 -2.33", "H 8.29 2.83 -0.92", "H 5.56 0.09 -0.91", "H -2.31 -2.88 -0.93", "Si 3.48 2.17 -2.33", "Si 5.19 0.47 -2.31", "Si 7.91 3.19 -2.32", "Si 2.98 -0.05 -5.03", "Si 0.26 -2.77 -5.04"]}, "run_times": ["the ground state of a slab in VASP, in PBEsol and then r²SCAN, with its answer to a field (95 atoms): 689 s on 16 vCPUs (AMD EPYC).", "the ground state of a slab in VASP, in PBEsol and then r²SCAN and then HSE06 (95 atoms): 665 s on 16 vCPUs (AMD EPYC).", "a core hole of a slab in VASP, in PBEsol and then r²SCAN, 6 runs (95 atoms): 192 to 397 s each on 16 vCPUs (AMD EPYC, Intel Xeon).", "a core hole of a slab in VASP, in PBEsol and then r²SCAN and then HSE06, 6 runs (95 atoms): 315 to 729 s each on 16 vCPUs (AMD EPYC, Intel Xeon)."]}